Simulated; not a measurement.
{"formula": "Cu2ZnSnSe3S", "space_group": "P1", "property": "lattice thermal conductivity", "of": {"temperature_K": 600}, "method": {"name": "the phonons' Boltzmann equation with three-phonon, four-phonon and isotope scattering, and wave-like tunnelling between branches, on forces from r²SCAN", "program": "The DFT code, phono3py 4.13 and FourPhonon 1.3, with our own scripts for the force constants", "known_error": "In our tests near 300 K, some in PBEsol, crystals that were too anharmonic for this method or had imaginary modes came out at 0.3 to 4 times the measured value."}, "notes": ["Se and S are ordered here on sites with like surroundings, over which a real sample may mix them at random. The conductivity is the ordered model's. Scattering by disorder is left out, so the disordered alloy's may be several times lower, above all where it mixes unlike masses.", "An element's sites are numbered in the order in which the structure lists them.", "Wavevectors q are in the reciprocal axes of the conventional cell.", "The values leave out spin–orbit coupling.", "The remaining notes are on the crystal's structure and ground state.", "r²SCAN puts Cu's and Ag's filled d levels too high, so such a compound's gap is typically 0.6 to 1.1 eV too narrow, and can close."], "caution": "Some of these results are doubtful; see the notes after them.", "values": {"conductivity_W_per_m_K": null}, "structure": {"cell": {"a": 5.625, "b": 5.627, "c": 6.872, "alpha": 114.05, "beta": 113.9, "gamma": 90.16}, "sites": [["Cu", "1a", 0, 0, 0], ["Cu", "1a", 0.2953, 0.7635, 0.5282], ["Zn", "1a", 0.5277, 0.4827, 0.0084], ["Sn", "1a", 0.7702, 0.2402, 0.5157], ["Se", "1a", 0.1623, 0.6411, 0.7755], ["Se", "1a", 0.3739, 0.373, 0.2542], ["Se", "1a", 0.9134, 0.8537, 0.2547], ["S", "1a", 0.6448, 0.1129, 0.7714]], "relaxed_in": "r²SCAN", "starting_structure": "a calculated one from the Materials Project"}, "ground_state": {"method": "r²SCAN", "program": "dft", "energy_above_hull_meV_per_atom": 16, "magnetic_order": "none"}, "notes_on_the_results": {"notes": ["The conductivity isn't settled, since in displacements as large as thermal motion's at 600 K the cubic forces are 31.1% of the harmonic ones, and we trust force constants of the lattice at rest only up to 30%. The fitted force constants give no imaginary phonon.", "Its phonons' widths are on average 8.0% of their frequencies, where we trust this perturbation theory only up to 8%. Without four-phonon scattering, whose calculated rates are unsure once they are so high, the mean width would be 3.7%. The solution itself came to 2.77 W/(m K), as a mean over directions. That and the figures below may be far off, and count as no values. In our tests, crystals that were too anharmonic mostly came out at 0.4 to 0.9 times their measured conductivities, but CuI at 4 times. The force constants were fitted to the forces in 296 randomly displaced supercells, without the long-range forces of Born charges, for which the crystal's gap in r²SCAN is too narrow.", "By direction, the solution came to 2.66 W/(m K) along a, 2.80 along b and 2.93 along c.", "The heat capacity is 1.84 MJ/(m³ K). In displacements as large as classical thermal motion's, the cubic forces are 31% of the harmonic ones. The strongest bonds set that figure, which says little of a loosely held atom. Over all the modes, most of which carry little heat, the phonons' widths are on average 8.0% of their frequencies, and would be 3.7% without four-phonon scattering. Four-phonon collisions make 26% of the scattering of those that carry the heat.", "Half of the heat is carried by phonons below 28 cm⁻¹, and nine tenths below 62, in a spectrum that reaches 317 and whose widest gap runs from 235 to 281. Half is carried by free paths of over 84 nm, in modes that hold 0.31% of the heat capacity. Half is carried by phonons that are faster than 2.4 km/s, and half by those that live longer than 33 ps. These medians follow whichever modes still carry the heat, so more scattering can raise them.", "By frequency, 24% of the heat is carried below 20 cm⁻¹, and from there, in steps of 10 cm⁻¹, the shares are 30, 16, 13, 7, 3, 3 and 1%, with 4% above 90. By branch, counted from the lowest at each wavevector, the first 6 carry 36, 30, 24, 1, 1 and 2%, and the other 18 together 6%.", "These are the 8 modes with the largest shares of the heat on this mesh of 1,521 wavevectors, each with its number of equivalent wavevectors, its frequency, speed and lifetime, and their joint share: branch 3 at q = (0, 1/13, 0), ×2, 22 cm⁻¹, 4.4 km/s, 87 ps, 3.3%; branch 3 at q = (1/13, 0, 0), ×2, 23 cm⁻¹, 4.4 km/s, 70 ps, 2.7%; branch 1 at q = (0, 1/13, 0), ×2, 11 cm⁻¹, 2.6 km/s, 190 ps, 2.6%; branch 1 at q = (1/13, 0, 0), ×2, 10 cm⁻¹, 2.6 km/s, 160 ps, 2.1%; branch 2 at q = (0, 1/13, 0), ×2, 13 cm⁻¹, 2.6 km/s, 150 ps, 2.0%; branch 2 at q = (1/13, 0, −1/9), ×2, 17 cm⁻¹, 2.6 km/s, 130 ps, 2.0%; branch 3 at q = (0, 1/13, −1/9), ×2, 28 cm⁻¹, 4.4 km/s, 45 ps, 2.0%; branch 3 at q = (0, 0, 1/9), ×2, 27 cm⁻¹, 4.0 km/s, 57 ps, 2.0%. The modes nearest Γ also stand for the longer waves that the mesh misses, so their shares, and those of the lowest frequencies, depend on the mesh. The four-phonon rates are sampled at random, so the lifetime and share of a mode that is scattered mostly that way can be far off.", "It would be 35% higher without four-phonon scattering, the same with one isotope of each element, and the same by relaxation times, which treat every collision as resisting the flow. Tunnelling between modes gives 6% of it, or 0.17 W/(m K), which is left out of the shares of the heat above. Our own correction for the longest sound waves, which phono3py's mesh samples poorly, gives 16% of the conductivity. In grains of 100 nm, whose walls scatter every phonon, it is 1.55 W/(m K), or 56% as much. That includes 0.17 W/(m K) of tunnelling, which was calculated again with the walls' scattering added to the modes' widths. Of the heat in those grains, tunnelling aside, half is carried below 40 cm⁻¹ and nine tenths below 79, and the lowest three branches carry 81%. With tunnelling, the conductivity within such a grain is 1.52 W/(m K) along a, 1.55 along b and 1.62 along c. Tunnelling isn't calculated again for the mean values without four-phonon scattering and with one isotope of each element, but is held at 0.17 W/(m K).", "By the fitted force constants, the lowest optical mode at Γ is 63 cm⁻¹, with 54% of its kinetic energy on Cu (28% on Cu1 and 26% on Cu2) and 28% on Se; and the lowest mode of the waves that double the cell, at q = (1/2, 1/2, 0), is 50 cm⁻¹, with 40% of its kinetic energy on Se (20% on Se2 and 18% on Se3), 29% on Sn and 28% on Cu (25% on Cu2). A mode can be low because its atoms are heavy, so these shares needn't show which atom is held most loosely.", "At 600 K its phonons are strongly damped. Heat then also shifts their frequencies, which is left out, and can change the value by a third or more.", "A separate calculation of its harmonic spectrum, by frozen waves, found no imaginary mode at its own wavevectors."]}, "run_times": {"this_property": ["Drawing of randomly displaced supercells: 2 s on 4 vCPUs (AMD EPYC).", "r²SCAN single point, 300 runs: from 13 s (24 atoms, 40 k-points) to 66 s (40 atoms, 60 k-points) on 16 vCPUs (AMD EPYC), summing to 2.2 h.", "phono3py and FourPhonon, phonon Boltzmann transport with three-phonon scattering and randomly sampled four-phonon processes, after a fit of force constants to given forces (8 atoms, 1,521 three-phonon q-points): 13 min on 16 vCPUs (AMD EPYC).", "Together these used 38 vCPU-hours."]}}